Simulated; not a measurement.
{"material": "amorphous Zr₅₅Y₄₅ oxide", "family": "amorphous high-κ oxides", "design": {"base": "Y", "second": "Zr", "second_percent": 55, "third": null, "third_percent": 0, "fourth": null, "fourth_percent": 0, "nitrogen": 0}, "nominal_atomic_percent": {"O": 63.96, "Y": 16.22, "Zr": 19.82}, "method": "One cell of this glass, which learned potentials quenched from the melt and DFT then relaxed. One cell's values scatter about the glass's. Springs kept the hot anions from pairing. So fast a quench leaves more disorder than a real glass has, and the composition may really crystallise or unmix. VASP then calculated the cells in r²SCAN+rVV10 at one k-point, without spin. A cell counts as relaxed if no force is over 0.15 eV/Å. A learned potential proposes how the ions follow a strain or a field, and directions in which it slides are pinned. That can leave one cell's modulus a fifth too high. The moduli are Voigt's averages, an upper bound. Neighbours are counted within 1.32 times the cation's usual distance to its three nearest anions, and their means are over the cations. The mean bond length averages each kind of bond's median. The formation energy is from the elements' crystals and molecules, whose runs had their own cutoff and k-meshes, with no correction. The electrons' responses are plain r²SCAN's. The spectrum is of independent electrons on a finer mesh, with the empty bands raised by HSE06's shift. Tauc's line is fitted where α is 30,000 to 200,000 per cm, and no gap is given where it ends well below the cells' lowest transitions. The index is at 633 nm, from ε∞ in a finite field, with that spectrum's dispersion.", "check_against_measurements": {"summary": "Against measurements on dense films and bulk glasses of oxides and oxynitrides, this method's mean error, and its root-mean-square error in a change, were: density 1% low and 5% (45 cases); Young's modulus 18% low and 21% (29 cases); index 1% high and 3% (34 cases); dielectric constant κ 3% low and 37% (76 cases); Tauc gap 13% low and 23% (31 cases, and 1 with no value). Over amorphous materials of all sorts, they were 1% high and 2% for 50 bond lengths, and 1% high and 13% for 53 coordination numbers. No formation energy or thermal conductivity was compared.", "properties": {"density": {"bar": "met", "least_change_taken_as_resolved": "12%"}, "Young's modulus": {"bar": "missed, with an error in a change of 21% (23% among films), against a bar of 11% and 64% for predicting no change", "least_change_taken_as_resolved": "26%"}, "refractive index": {"bar": "missed, with an error in a change of 4.1% among films, against a bar of 3.5% and 19% for predicting no change", "least_change_taken_as_resolved": "7%"}, "dielectric constant κ": {"bar": "missed, with an error in a change of 37% (45% among films), against a bar of 15% and 90% for predicting no change", "least_change_taken_as_resolved": "57%"}, "Tauc gap": {"bar": "missed, with an error in a change of 23%, against a bar of 9% and 39% for predicting no change", "least_change_taken_as_resolved": "26%"}, "mean bond length": {"bar": "missed, with an error in a change of 2.7% among films, against a bar of 2% and 22% for predicting no change", "least_change_taken_as_resolved": "4%"}, "mean coordination number": {"bar": "missed, with an error in a change of 13% (15% among films), against a bar of 10% and 69% for predicting no change", "least_change_taken_as_resolved": "17%"}}}, "known_limit": "In the comparison with measurements, five of nine films with much La or Zr had a calculated κ of 1.6 to 1.8 times the measured one, though two of LaLuO₃ had a third too little. So a rise in κ that comes from adding either may not be real.", "atoms_in_the_cell": {"O": 64, "Y": 16, "Zr": 20}, "density_g_per_cm3": 5.508, "youngs_modulus_gpa": 138.622, "mean_coordination": 6.75, "mean_bond_length_angstrom": 2.214, "formation_energy_ev_per_atom": -3.744, "static_dielectric_constant": 22.724, "refractive_index": 2.127, "tauc_gap_ev": 5.013, "bulk_modulus_gpa": 118.868, "shear_modulus_gpa": 53.086, "electronic_dielectric_constant": 4.376, "hse06_gap_between_levels_at_gamma_ev": 4.904, "failures": [], "structure_from_the_learned_potential": {"cubic_cell_side_angstrom": 10.903, "positions_angstrom": {"O": [[1.516, 2.903, 8.4], [1.449, 5.166, 9.822], [8.409, 6.196, 6.969], [6.37, 0.731, 2.874], [2.131, 0.149, 8.636], [9.045, 7.804, 4.874], [3.368, 0.587, 2.91], [9.585, 7.166, 1.842], [9.584, 4.983, 0.165], [0.592, 2.406, 3.666], [3.292, 3.863, 6.492], [7.918, 9.082, 7.369], [9.751, 5.478, 3.911], [0.943, 3.56, 1.048], [3.306, 9.518, 6.016], [6.309, 9.03, 1.831], [6.674, 3.072, 7.043], [10.349, 10.412, 7.508], [3.776, 5.559, 8.817], [5.042, 0.218, 8.194], [3.554, 8.776, 3.581], [6.511, 2.133, 0.178], [5.334, 4.137, 4.756], [1.364, 5.799, 3.038], [10.229, 4.928, 8.439], [3.21, 8.38, 8.698], [7.544, 0.431, 6.059], [4.053, 6.229, 3.547], [5.093, 10.852, 0.672], [3.451, 3.372, 2.824], [9.911, 2.782, 6.86], [8.734, 7.551, 9.561], [5.832, 9.177, 4.719], [6.628, 3.307, 2.542], [0.087, 9.436, 10.528], [8.726, 1.421, 1.072], [8.37, 3.166, 9.465], [6.536, 5.242, 8.533], [2.802, 1.663, 0.306], [9.679, 10.24, 3.197], [0.688, 4.722, 5.57], [4.576, 4.181, 0.603], [4.948, 1.018, 5.582], [6.868, 5.317, 0.705], [0.989, 8.564, 2.992], [7.211, 10.74, 9.761], [6.105, 7.608, 9.927], [9.011, 1.788, 4.382], [2.734, 9.25, 0.202], [0.711, 0.448, 1.666], [10.749, 1.133, 9.663], [0.842, 7.042, 0.499], [6.861, 6.326, 3.139], [0.818, 7.269, 8.411], [2.56, 6.696, 5.861], [4.575, 2.939, 8.635], [5.369, 8.46, 7.313], [8.627, 9.45, 0.706], [3.934, 6.765, 0.414], [5.907, 6.355, 6.105], [9.427, 3.553, 2.336], [0.508, 9.059, 5.533], [1.567, 0.894, 6.08], [8.193, 4.184, 5.405]], "Y": [[9.133, 9.81, 9.28], [9.217, 9.863, 5.583], [0.309, 7.064, 4.685], [7.549, 7.456, 1.066], [4.762, 9.524, 9.754], [6.483, 1.828, 8.939], [10.685, 3.306, 9.997], [1.618, 9.187, 7.422], [1.585, 5.094, 7.527], [4.871, 1.992, 1.573], [2.765, 4.66, 4.489], [2.988, 3.566, 10.055], [2.666, 7.397, 2.137], [6.775, 2.203, 4.79], [1.982, 10.253, 4.326], [3.467, 1.517, 7.163]], "Zr": [[0.308, 1.341, 7.604], [2.468, 7.104, 9.937], [4.275, 7.793, 5.433], [7.916, 6.204, 4.876], [5.45, 4.947, 2.752], [7.914, 3.48, 0.865], [10.056, 3.553, 4.817], [6.998, 7.39, 7.932], [8.44, 4.233, 7.616], [1.578, 10.861, 10.596], [10.391, 6.494, 9.778], [5.069, 10.055, 2.999], [9.88, 1.264, 2.677], [10.479, 8.982, 1.603], [5.181, 4.469, 6.938], [1.954, 2.157, 2.183], [7.178, 10.893, 0.897], [10.605, 5.247, 1.961], [5.35, 5.658, 10.215], [5.914, 10.318, 6.463]]}}, "structure_relaxed_by_dft": {"cubic_cell_side_angstrom": 10.879, "positions_angstrom": {"O": [[1.509, 2.883, 8.402], [1.425, 5.147, 9.821], [8.403, 6.182, 6.925], [6.378, 0.731, 2.88], [2.1, 0.152, 8.609], [9.007, 7.803, 4.84], [3.359, 0.596, 2.908], [9.584, 7.147, 1.819], [9.549, 4.966, 0.18], [0.597, 2.391, 3.659], [3.265, 3.863, 6.497], [7.902, 9.072, 7.341], [9.734, 5.472, 3.892], [0.926, 3.531, 1.048], [3.306, 9.513, 6.011], [6.324, 9.01, 1.824], [6.665, 3.065, 7.022], [10.321, 10.383, 7.479], [3.743, 5.566, 8.814], [5.004, 0.229, 8.19], [3.552, 8.768, 3.582], [6.493, 2.114, 0.177], [5.297, 4.133, 4.767], [1.38, 5.784, 3.037], [10.203, 4.931, 8.429], [3.213, 8.384, 8.69], [7.51, 0.473, 6.123], [4.07, 6.225, 3.547], [5.065, 10.807, 0.717], [3.442, 3.377, 2.8], [9.889, 2.782, 6.855], [8.711, 7.53, 9.525], [5.834, 9.172, 4.708], [6.601, 3.313, 2.544], [0.102, 9.38, 10.466], [8.718, 1.423, 1.054], [8.343, 3.166, 9.451], [6.534, 5.235, 8.492], [2.8, 1.652, 0.301], [9.645, 10.206, 3.176], [0.687, 4.709, 5.553], [4.571, 4.17, 0.609], [4.923, 1.042, 5.579], [6.84, 5.297, 0.702], [0.989, 8.543, 2.999], [7.152, 10.681, 9.747], [6.097, 7.58, 9.897], [9.013, 1.734, 4.404], [2.721, 9.206, 0.221], [0.707, 0.419, 1.661], [10.699, 1.106, 9.644], [0.867, 7.019, 0.515], [6.844, 6.32, 3.094], [0.832, 7.248, 8.397], [2.554, 6.698, 5.845], [4.572, 2.96, 8.629], [5.355, 8.442, 7.305], [8.63, 9.435, 0.694], [3.948, 6.738, 0.429], [5.905, 6.357, 6.072], [9.403, 3.524, 2.363], [0.496, 9.052, 5.518], [1.553, 0.9, 6.054], [8.168, 4.169, 5.374]], "Y": [[9.113, 9.799, 9.256], [9.177, 9.869, 5.545], [0.306, 7.055, 4.686], [7.546, 7.433, 1.046], [4.784, 9.501, 9.742], [6.47, 1.817, 8.905], [10.649, 3.286, 9.969], [1.615, 9.159, 7.41], [1.573, 5.086, 7.512], [4.866, 1.989, 1.579], [2.781, 4.647, 4.485], [2.968, 3.566, 10.052], [2.674, 7.387, 2.134], [6.757, 2.207, 4.79], [1.974, 10.235, 4.328], [3.441, 1.533, 7.162]], "Zr": [[0.301, 1.325, 7.585], [2.473, 7.092, 9.923], [4.285, 7.777, 5.418], [7.887, 6.193, 4.833], [5.42, 4.956, 2.657], [7.909, 3.461, 0.865], [10.035, 3.536, 4.808], [7.002, 7.378, 7.905], [8.422, 4.23, 7.59], [1.572, 10.823, 10.568], [10.377, 6.484, 9.781], [5.055, 10.039, 2.972], [9.863, 1.259, 2.673], [10.474, 8.964, 1.591], [5.178, 4.46, 6.884], [1.958, 2.138, 2.182], [7.169, 10.862, 0.908], [10.599, 5.228, 1.968], [5.345, 5.641, 10.163], [5.877, 10.306, 6.457]]}}, "run_times": ["melt and quench on the learned potential PET-MAD-S 1.6 (with VASP's single points, to correct its pressure), 6 runs (97 to 100 atoms): 5,985 to 15,755 s each on 4 vCPUs (AMD EPYC).", "r²SCAN+rVV10 relaxation in VASP, 5 runs (97 to 100 atoms): 374 to 1,231 s each on 16 vCPUs (AMD EPYC, Intel Xeon).", "r²SCAN response to a field in VASP, 3 runs (100 atoms): 1,253 to 2,678 s each on 16 vCPUs (AMD EPYC, Intel Xeon).", "r²SCAN+rVV10 force constants in VASP, 3 runs (100 atoms): 407 to 789 s each on 16 vCPUs (AMD EPYC, Intel Xeon).", "r²SCAN+rVV10 elastic constants in VASP, 5 runs (97 to 100 atoms): 735 to 1,138 s each on 16 vCPUs (AMD EPYC, Intel Xeon).", "HSE06 levels in VASP, 3 runs (100 atoms): 254 to 319 s each on 16 vCPUs (AMD EPYC, Intel Xeon).", "r²SCAN optical spectrum in VASP, 3 runs (100 atoms): 941 to 1,376 s each on 16 vCPUs (AMD EPYC)."]}